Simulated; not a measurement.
{"formula": "Ni3Sb", "space_group": "Fm-3m", "property": "Bader charges", "method": {"name": "r²SCAN, with Bader's analysis of the density", "program": "our DFT code", "known_error": "In our tests on over 100 crystals, our DFT code's and VASP's mean charges of an element differed by 0.01 e in the median, and by about 0.3 e at most, in perchlorates, where our DFT code's match a calculation with all the electrons."}, "notes": ["Sites are numbered by element in the order of the structure's list, and are given only where an element's atoms differ by 0.05 e or more.", "A Bader charge is not an oxidation state: in a salt it's usually smaller, and in an alloy it also counts how the atoms share the space.", "Our own script averages the atoms' charges, and gives any maximum of the density on a bond between two like atoms of a non-metal or metalloid to those atoms.", "Electrons between the atoms, as in an electride, count as an atom's unless the density has a maximum there.", "The values leave out spin–orbit coupling.", "The remaining notes are on the crystal's structure and ground state.", "A real form can lie above another if it is made at high pressure or temperature. DFT can also misrank two forms, as r²SCAN puts rutile above anatase, and hcp Co above bcc."], "caution": "The crystal's structure or ground state is in some doubt; see the notes after the results.", "values": {"mean_charges_e": {"Ni": -0.09, "Sb": 0.27}, "charges_of_unlike_sites_e": {"Ni1": -0.01, "Ni2": -0.13}, "mean_basin_volumes_Å3": {"Ni": 11.3, "Sb": 16.6}}, "structure": {"cell": {"a": 5.865}, "sites": [["Ni", "4a", 0, 0, 0], ["Ni", "8c", 0.25, 0.25, 0.25], ["Sb", "4b", 0.5, 0.5, 0.5]], "relaxed_in": "r²SCAN", "starting_structure": "a calculated one from the Materials Project"}, "ground_state": {"method": "r²SCAN", "program": "our DFT code", "energy_above_hull_meV_per_atom": 68, "magnetic_order": "none"}, "notes_on_the_results": {"notes": ["The remaining notes are on the crystal's structure and ground state.", "Another structure of this formula, one built by analogy with a form of Pt₃Sb, in space group I4/mmm, lies 48 meV per atom below the crystal."]}, "run_times": {"this_property": ["Our DFT code, r²SCAN single point with Bader charges (4 atoms, 16×16×16 k-mesh): 11 s on 4 vCPUs (AMD EPYC)."]}}